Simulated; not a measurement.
{"formula": "Sr2HfSnO6", "space_group": "P2_1/c", "property": "spin–orbit splittings at the band edges", "method": {"name": "r²SCAN with spin–orbit coupling", "program": "dft", "known_error": "In our tests on 11 semiconductors with no atom heavier than tellurium, r²SCAN's split-off energies were typically 5% under the measured ones (in Carrier and Wei, arXiv:cond-mat/0403409), while its gaps are usually too narrow, and its spin splittings have had only one test against measurement (Sakano et al., arXiv:1205.3005)."}, "notes": ["The bands, and so the gap, were made self-consistent with spin–orbit coupling, with no atom moved.", "The crystal has an inversion, which with time reversal keeps every level twofold, so no band's spins are split.", "Coordinates of k are in the reciprocal axes of the conventional cell.", "The remaining notes are on the crystal's structure and ground state.", "The gap in r²SCAN is typically 20 to 30% too narrow, by our tests."], "caution": "The crystal's structure or ground state is in some doubt; see the notes after the results.", "values": {"r²SCAN_gap_without_the_coupling_eV": 4.99, "r²SCAN_gap_with_the_coupling_eV": 5.0, "valence_top_at": "near k = (0.33, 0.29, −0.33)", "conduction_bottom_at": "Γ", "valence_spin_splitting_meV": 0, "valence_spin_splitting_coefficient_α_eV_Å": 0, "conduction_spin_splitting_meV": 0, "conduction_spin_splitting_coefficient_α_eV_Å": 0}, "structure": {"cell": {"a": 5.745, "b": 5.762, "c": 9.949, "beta": 125.24}, "sites": [["Sr", "4e", 0.2556, 0.0246, 0.7504], ["Hf", "2a", 0, 0, 0], ["Sn", "2d", 0.5, 0, 0.5], ["O", "4e", 0.1854, 0.0128, 0.2508], ["O", "4e", 0.2549, 0.7189, 0.0346], ["O", "4e", 0.3156, 0.2202, 0.0341]], "relaxed_in": "r²SCAN", "starting_structure": "a calculated one from the Alexandria database"}, "ground_state": {"method": "r²SCAN", "program": "dft", "energy_above_hull_meV_per_atom": 0, "magnetic_order": "none"}, "notes_on_the_results": {"notes": ["Without the coupling, neither edge is a threefold level that lies clear of the other bands, so no split-off energy is given.", "The remaining notes are on the crystal's structure and ground state.", "Learned potentials relaxed some other structures of this formula and put them higher, and DFT didn't calculate them, so one may still be lower."]}, "run_times": {"this_property": ["r²SCAN+SOC single point with band energies (20 atoms, 36 k-points, with a search for the band edges over many further k-points): 24 s on 16 vCPUs (AMD EPYC)."]}}